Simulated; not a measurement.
{"material": "P2₁/c ZrO₂(110) on Fm-3m TiN(100)", "what": "A dielectric film's permittivity, and the inverse capacitance of its ideal interface, calculated in r²SCAN+rVV10", "check_against_measurements": "The interface capacitance from this method failed its check against measurements, so it is only an ideal, abrupt interface's and shouldn't be taken for a real device's. On six measured capacitors it did worse than guessing, being about 60 m²/F too low for two of amorphous Al₂O₃, for which sapphire stood in, and from 7 too low to 9 too high for the others. The permittivities were far better than guessing, but also missed the bars that were set beforehand: the static one through a few crystals with soft modes, and the electronic one narrowly.", "cell": {"method": "Both lattices are from r²SCAN+rVV10 in VASP, and the electrode is strained to fit the film. This is the pair's smallest fit, whose faces needn't be those that would grow. The learned potential PET-MAD, with D3's dispersion, relaxed 32 placings and chose the endings and how the two lie. r²SCAN+rVV10 in our DFT code then relaxed the stack to 0.01 eV/Å, within any symmetry that it nearly had, and with the electrode's last 3 Å held where that potential left it. The DFT runs have no spin. It wasn't searched for unstable modes, and nothing tests whether the two would react.", "film": {"bulk_lattice_lengths_A": [5.141, 5.22, 5.318], "atoms": 144, "thickness_between_outer_atoms_A": 20.4, "plane_at_the_interface_before_relaxing": "4 Zr and 6 O"}, "electrode": {"bulk_lattice_lengths_A": [4.233, 4.233, 4.233], "atoms": 90, "thickness_between_outer_atoms_A": 8.7, "plane_at_the_interface_before_relaxing": "9 Ti and 9 N", "strain_in_the_plane": "+0.9% and −4.8%"}, "shortest_distance_across": "2.02 Å, from the electrode's Ti to the film's O"}, "definitions": "The permittivity is along the film's normal. For a film of thickness t, 1/C per area is t/(ε ε₀) plus this one interface's inverse capacitance, and a capacitor's other interface adds its own. t counts from where the film would begin if all its atoms had the density of its middle, and each Å by which that plane is moved into the film adds 11.29/ε m²/F. A negative value only means that the film acts thinner than t. The added oxide thickness is the same quantity in Å of SiO₂. The electrode's imperfect screening is included. A small part of that, the Fermi level's rise within its bands, was worked out from its levels outside the program. Here t counts from 1.18 Å above the electrode's highest atom. Our DFT code's own output counts t from the input's dielectric_boundary, midway between the two sides, and lacks that small part, so it prints another value.", "with_relaxed_ions": {"method": "r²SCAN+rVV10, on 3×3 k-points with 0.15 eV of Gaussian smearing. A charged sheet over the film draws in 3×10¹² electrons per cm², and the values come from a straight line through the potential's change in the film. The ions relax in its field, at 0 K, with the film free along its normal and in shear but clamped in its plane. Constant forces cancel those that the first relaxation left.", "program": "Our DFT code (PAW, 500 eV)", "known_error": "The permittivity was a median of 4% from measurements at room temperature, on 39 crystals, but four of the five measured above 30 came out 18 to 110% too high. The inverse capacitance failed its check, and in trials on about 40 stacks a thicker film, a tighter relaxation or an electrode's finer k-mesh moved it by up to 0.8 m²/F, but for one that then fell into another structure.", "warnings": ["Some of these results are doubtful; see the notes after them."], "errors_from_the_lines_bend_and_any_leak_alone": {"permittivity": 0.5, "inverse_capacitance_m2_per_F": 0.1}, "static_permittivity": 21.3, "inverse_interface_capacitance_m2_per_F": 0.0, "added_oxide_thickness_A": 0.0, "notes_on_the_results": {"warnings": ["The gate stack's results may be inaccurate because the permittivity varies by 2.5% near the middle of the film. Use a thicker film of one material."]}}, "with_frozen_ions": {"method": "r²SCAN+rVV10, on 3×3 k-points with 0.15 eV of Gaussian smearing. A charged sheet over the film draws in 3×10¹² electrons per cm², and the values come from a straight line through the potential's change in the film. The ions are frozen.", "program": "Our DFT code (PAW, 500 eV)", "known_error": "The permittivity was 5% too high on average, against 36 measured crystals. This inverse capacitance wasn't compared with measurements. A k-mesh twice as fine moved it by up to 0.3 m²/F on ten electrodes. VASP repeated it within 0.5 on five of the six stacks that had a value in both codes.", "errors_from_the_lines_bend_and_any_leak_alone": {"permittivity": 0.02, "inverse_capacitance_m2_per_F": 0.1}, "electronic_permittivity": 5.0, "inverse_interface_capacitance_m2_per_F": -0.4, "added_oxide_thickness_A": -0.1}, "bulk_crystal": {"method": "The dielectric response of the film's bulk crystal in r²SCAN+rVV10, along the film's normal, at 0 K and in a fixed cell", "program": "our DFT code", "known_error": "Against measurements, the electronic value was 5% too high on average (41 crystals). The static one was a median of 5% off (43), but up to 60% too high where a mode is soft, and over three times too high in rutile.", "pressure_at_this_lattice_GPa": -0.6, "static_permittivity": 21.6, "electronic_permittivity": 5.01}, "structure": {"about": "As relaxed above. The first 144 atoms are the film's.", "cell_in_the_plane_A": [[4.488, 7.28], [-6.149, 7.28]], "symbols": "O O O Zr Zr O O Zr Zr O O O O O O Zr Zr O O Zr Zr O O O O O O Zr Zr O O Zr Zr O O O O O O Zr Zr O O Zr Zr O O O O O O Zr Zr O O Zr Zr O O O O O O Zr Zr O O Zr Zr O O O O O O Zr Zr O O Zr Zr O O O O O O Zr Zr O O Zr Zr O O O O O O Zr Zr O O Zr Zr O O O O O O Zr Zr O O Zr Zr O O O O O O Zr Zr O O Zr Zr O O O O O O Zr Zr O O Zr Zr O O O Ti N Ti N Ti N Ti N Ti N Ti N Ti N Ti N Ti N Ti N Ti N Ti N Ti N Ti N Ti N Ti N Ti N Ti N Ti N Ti N Ti N Ti N Ti N Ti N Ti N Ti N Ti N Ti N Ti N Ti N Ti N Ti N Ti N Ti N Ti N Ti N Ti N Ti N Ti N Ti N Ti N Ti N Ti N Ti N Ti N", "positions_A": "-3.19 7.59 36.94; 0.43 0.39 36.89; -2.92 10.61 36.80; 0.79 5.98 36.58; -4.44 9.34 36.45; 0.62 3.90 36.63; -1.68 12.96 35.41; -1.86 7.49 35.33; -1.86 10.91 35.17; 1.83 6.07 34.95; 0.25 1.95 34.86; -3.26 9.13 34.75; -3.05 11.34 33.40; 0.45 4.14 33.31; 3.43 7.07 33.23; 1.64 2.37 33.08; 1.73 5.80 32.89; -4.54 7.61 32.69; -0.92 9.38 31.88; -1.81 11.19 31.63; -0.95 7.36 31.44; -3.58 9.98 31.31; 0.29 5.60 31.19; 2.95 5.63 31.15; -2.22 7.81 29.76; -4.88 7.88 29.71; -1.82 10.75 29.60; 1.66 6.10 29.48; -3.59 9.55 29.29; 1.67 4.09 28.99; -0.10 5.83 28.27; -0.99 7.65 27.97; -0.10 3.83 27.78; 2.55 6.47 27.67; 1.13 2.05 27.57; -2.36 9.38 27.52; -2.22 11.56 26.13; 1.28 4.34 26.06; -0.98 7.22 25.95; -3.64 9.84 25.85; 2.56 6.01 25.67; -3.65 7.83 25.37; 0.73 2.29 24.65; -0.15 4.11 24.32; -5.41 7.56 24.17; -2.73 10.16 24.05; 1.12 5.80 23.94; 3.79 5.84 23.89; -1.35 8.00 22.40; -4.03 8.08 22.47; -0.16 3.66 22.31; 2.49 6.28 22.25; -2.76 9.75 22.02; 2.44 4.25 21.82; 0.74 6.02 20.92; -5.46 7.85 20.78; 0.77 3.98 20.46; 3.49 6.48 20.53; -4.16 9.45 20.28; -1.52 9.67 20.21; -1.25 11.81 18.76; 2.30 4.35 18.99; -5.52 7.35 18.80; -2.63 10.10 18.55; 3.40 6.15 18.51; -3.04 8.20 17.80; 0.69 2.62 16.85; 0.10 4.51 16.80; -5.03 7.92 16.90; -1.71 10.55 16.70; 1.85 5.60 16.92; 3.66 7.36 16.66; 2.12 7.59 36.94; -0.40 7.67 36.89; -2.09 3.33 36.80; -4.53 5.98 36.58; 0.88 9.34 36.45; -0.21 11.18 36.63; -0.85 5.68 35.41; 3.46 7.49 35.33; -1.03 3.63 35.17; -3.49 6.07 34.94; -0.58 9.23 34.86; 2.06 9.13 34.75; -2.22 4.06 33.40; -0.38 11.42 33.32; -1.89 7.07 33.23; 0.81 9.65 33.08; -3.59 5.80 32.89; 0.78 7.61 32.69; -0.09 2.10 31.88; -0.98 3.91 31.63; 4.37 7.36 31.45; 1.74 9.98 31.31; -0.54 12.87 31.19; -2.37 5.63 31.15; 3.10 7.81 29.76; 0.44 7.88 29.70; -0.99 3.47 29.59; -3.65 6.10 29.47; 1.73 9.55 29.29; 0.84 11.37 28.99; -0.93 13.11 28.28; -0.15 0.38 27.99; -0.93 11.10 27.79; -2.75 6.45 27.67; 0.30 9.33 27.56; -1.53 2.10 27.51; -1.38 4.28 26.11; 0.45 11.61 26.07; 4.34 7.20 25.97; 1.67 9.84 25.85; -2.75 6.01 25.64; 1.69 7.84 25.33; -0.09 9.57 24.63; -0.98 11.40 24.34; -0.10 7.58 24.13; -1.94 2.93 24.04; -4.17 5.79 23.93; -1.52 5.86 23.86; 3.93 8.03 22.52; 1.29 8.07 22.39; -0.99 10.95 22.33; -2.78 6.31 22.18; -1.93 2.48 22.05; -2.79 4.32 21.72; -4.55 6.05 21.06; -0.14 7.82 20.62; -0.10 11.37 20.52; -2.01 6.71 20.27; 1.12 9.60 20.28; -0.69 2.29 20.25; -0.56 4.45 18.84; -3.22 4.48 18.86; -0.38 7.60 18.63; -2.01 2.77 18.68; -2.09 6.38 18.21; 2.24 7.88 18.69; 1.12 9.55 17.02; 0.14 11.38 17.01; 1.06 7.53 17.04; -1.98 4.33 16.72; -4.12 6.06 16.71; -0.70 6.55 16.57; 0.54 2.71 6.20; -3.58 10.39 6.00; -3.58 10.39 8.22; 0.54 2.71 8.21; 0.54 2.71 10.32; -3.59 10.40 10.34; -3.58 10.42 12.46; 0.54 2.71 12.45; 0.57 2.66 14.54; -3.59 10.39 14.58; -3.06 8.37 6.20; -1.03 8.77 6.00; -1.04 8.77 8.22; -3.06 8.37 8.21; -3.06 8.37 10.33; -1.04 8.77 10.33; -1.02 8.78 12.45; -3.06 8.37 12.43; -3.00 8.37 14.42; -1.04 8.77 14.57; -0.51 6.75 6.20; 1.51 7.16 6.00; 1.51 7.16 8.22; -0.51 6.75 8.21; -0.50 6.75 10.32; 1.51 7.16 10.36; 1.52 7.16 12.53; -0.51 6.75 12.44; -0.59 6.78 14.52; 1.47 7.21 14.71; 2.04 5.13 6.20; -2.09 12.82 6.00; -2.09 12.82 8.22; 2.04 5.13 8.21; 2.03 5.14 10.33; -2.09 12.82 10.35; -2.09 12.81 12.48; 2.04 5.14 12.47; 2.10 5.16 14.56; -2.07 12.81 14.58; -1.56 10.79 6.20; 0.46 11.20 6.00; 0.46 11.20 8.22; -1.56 10.79 8.21; -1.56 10.80 10.32; 0.46 11.20 10.36; 0.45 11.20 12.53; -1.57 10.80 12.47; -1.64 10.76 14.61; 0.42 11.22 14.74; 0.99 9.18 6.20; -1.48 2.30 6.00; -1.48 2.30 8.22; 0.99 9.18 8.21; 0.99 9.18 10.33; -1.48 2.30 10.34; -1.48 2.31 12.48; 0.99 9.18 12.46; 0.98 9.24 14.52; -1.47 2.30 14.58; 3.54 7.56 6.20; -5.08 7.96 6.00; -5.08 7.96 8.22; 3.54 7.56 8.21; 3.53 7.56 10.32; -5.08 7.96 10.35; -5.10 7.97 12.53; 3.53 7.56 12.48; 3.53 7.56 14.65; -5.04 7.95 14.67; -4.55 5.94 6.20; -2.53 6.35 6.00; -2.53 6.35 8.22; -4.55 5.94 8.21; -4.56 5.94 10.32; -2.53 6.34 10.32; -2.53 6.32 12.43; -4.56 5.95 12.45; -4.52 5.95 14.54; -2.53 6.35 14.49; -2.00 4.32 6.20; 0.02 4.73 6.00; 0.02 4.73 8.22; -2.00 4.32 8.21; -2.00 4.32 10.32; 0.02 4.73 10.36; 0.02 4.72 12.54; -2.01 4.32 12.46; -2.01 4.32 14.60; 0.04 4.71 14.64"}, "run_times": ["structure search with the learned potential PET-MAD and D3 (234 atoms): 687 s on 16 vCPUs (AMD EPYC).", "r²SCAN+rVV10 relaxation of the stack in our DFT code (234 atoms): 981 s on 32 vCPUs (AMD EPYC).", "r²SCAN+rVV10 gating of the stack with frozen ions in our DFT code (234 atoms): 785 s on 32 vCPUs (AMD EPYC).", "r²SCAN+rVV10 gating of the stack with relaxed ions in our DFT code (234 atoms): 2,149 s on 60 vCPUs (Intel Xeon).", "r²SCAN+rVV10 dielectric response of the bulk crystal in our DFT code (12 atoms): 55 s on 16 vCPUs (AMD EPYC)."]}